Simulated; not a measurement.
{"formula": "Gd2CuO4", "space_group": "I4/mmm", "property": "relaxed structure and ground state", "method": {"name": "revPBE", "program": "dft", "in_general": "The crystal is relaxed with density functional theory in a plane-wave PAW code, using revPBE, a GGA functional, with spin. DFT starts from a learned potential's guess (PET-MAD or PET-OMat) where that lies near the starting structure, and from the starting structure too where the guess goes far. A few collinear magnetic orders are tried wherever a moment survives, and the relaxation keeps the starting symmetry unless such an order lowers it. All this is at 0 K, for perfectly ordered crystals, without zero-point energy, spin–orbit coupling, a Hubbard U or long-range dispersion forces.", "caveats": ["The ground state's runs didn't search the filling of the open d or f shell, so a state of lower energy, perhaps with a gap, may have been missed."]}, "caution": "Some of these results are doubtful; see the notes after them.", "structure": {"cell": {"a": 3.936, "c": 12.08}, "sites": [["Gd", "4e", 0, 0, 0.3485], ["Cu", "2a", 0, 0, 0], ["O", "4c", 0, 0.5, 0], ["O", "4d", 0, 0.5, 0.25]], "relaxed_in": "revPBE", "starting_structure": "a calculated one from the Materials Project", "before_relaxation": {"space_group": "I4/mmm", "cell": {"a": 3.881, "c": 11.863}, "sites": [["Gd", "4e", 0, 0, 0.3501], ["Cu", "2a", 0, 0, 0], ["O", "4c", 0, 0.5, 0], ["O", "4d", 0, 0.5, 0.25]]}}, "values": {"volume_Å3_per_atom": 13.37, "density_g_per_cm3": 7.84, "formation_energy_eV_per_atom": -2.461, "band_gap_eV": 0.0, "magnetic_order": "antiferromagnetic", "net_spin_moment_μB_per_formula_unit": 0.0, "largest_atomic_spin_moment_μB": 6.79}, "notes_on_the_results": {"notes": ["Relaxed Gd₂CuO₄: space group I4/mmm, 7 atoms in the primitive cell, 13.37 Å³ per atom, 7.84 g/cm³", "Neighbours: Gd has 8 O (4 at 2.30 and 4 at 2.69 Å) [GdO₈ cube]. Cu has 4 O at 1.97 Å [CuO₄ square]. O1 has 2 Cu at 1.97 Å (180° apart) and 4 Gd at 2.69 Å. O2 has 4 Gd at 2.30 Å. The shortest Gd–Cu distance is 3.33 Å, Gd–Gd 3.66 Å and Cu–Cu 3.94 Å.", "Formation energy: −2.461 eV per atom, from ferromagnetic hcp Gd (space group P6_3/mmc), fcc Cu (space group Fm-3m) and O₂ molecules.", "Magnetism: antiferromagnetic, with no net moment. Spins are opposed in all of the Gd–Gd pairs at 3.66 Å and in none at 3.94 Å. The spins form alternating (001) layers, 2.4 to 3.7 Å apart. The pairs that O bridges at over 140° are Gd–O–Gd at 5.37 Å (180°), all opposed. The moments within atomic spheres, whose radii are about 0.4 of each atom's shortest bond and so grow with it, are Gd ±6.79 μB.", "This is the lowest state found from nine collinear starts. On the structure relaxed from parallel spins, rougher runs with fewer k-points give the states these energies in meV per Gd, by the share of Gd–Gd pairs that are opposed: 2/5 at 3.66 Å and all at 5.37 Å, −6.8; this order (all at 3.66 Å and all at 5.37 Å), −6.6; 4/5 at 3.66 Å and none at 5.37 Å, −5.7; 3/5 at 3.66 Å and half at 5.37 Å, −4.7; parallel, 0. With the full k-points, and relaxed only where that promised a gain, this state lies 6.8 meV per Gd below parallel spins. This order promised next to none, so its structure is the one to which the parallel start relaxed. The order that is lowest in the list has no final run to set against this one, so the pattern of the opposed spins is in doubt.", "Band gap (revPBE): none, so it is a metal. The density of states at the Fermi level, averaged over about 0.1 eV, is 0.10 per eV per atom."], "on_the_method": {"caveats": ["This order promised next to none, so its structure is the one to which the parallel start relaxed. The order that is lowest in the list has no final run to set against this one, so the pattern of the opposed spins is in doubt."]}}, "run_times": {"this_calculation": ["revPBE single point, 14 runs (spin-polarised): from 7 s (7 atoms, 100 k-points) to 41 s (7 atoms, 972 k-points) on 4 vCPUs, summing to 5.7 min.", "revPBE relaxation (7 atoms, 400 k-points, spin-polarised, 7 steps): 87 s on 4 vCPUs (Intel Xeon).", "revPBE single point with band energies (7 atoms, 972 k-points, bands at 210 k-points, spin-polarised): 15 s on 16 vCPUs (AMD EPYC).", "Together these used 33 vCPU-minutes."]}}